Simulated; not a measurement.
{"formula": "CaSc2S4", "space_group": "Pnma", "property": "point defect", "of": {"defect": "Cl on S's site", "site": ["S", "4c", 0.4668, 0.25, 0.285]}, "method": {"name": "r²SCAN supercell at one k-point, searched from several starting structures in PBEsol, corrected for its size, and set against HSE06's band edges", "program": "VASP 6.6.1, with our DFT code for the band edges and the permittivity, and pydefect 0.10.1 for the correction"}, "notes": ["Only the nearest neighbours are listed, so longer bonds may be left out.", "The remaining notes are on the crystal's structure and ground state.", "The gap in r²SCAN is typically 20 to 30% too narrow, by our tests."], "caution": "Some of these results are doubtful; see the notes after them.", "structure": {"cell": {"a": 11.541, "b": 3.735, "c": 13.491}, "sites": [["Ca", "4c", 0.2399, 0.25, 0.1668], ["Sc", "4c", 0.0574, 0.25, 0.3879], ["Sc", "4c", 0.0857, 0.25, 0.9033], ["S", "4c", 0.0916, 0.25, 0.5748], ["S", "4c", 0.298, 0.25, 0.831], ["S", "4c", 0.3747, 0.25, 0.533], ["S", "4c", 0.4668, 0.25, 0.285]], "relaxed_in": "r²SCAN", "starting_structure": "a measured one from the Crystallography Open Database"}, "values": {"host_band_gap_eV": 2.27, "stable_charges": [1, 0], "transition_levels": [{"charges": "+1/0", "above_valence_band_eV": 2.24, "below_conduction_band_eV": 0.02, "kind": "shallow donor"}], "formation_energy_with_fermi_level_at_valence_band_top_eV": {"+1": -1.42, "0": 0.82}, "formation_energy_with_fermi_level_in_mid_gap_eV": -0.28, "growth_for_these_energies": {"favours_the_defect": "most", "chemical_potentials_from_elements_at_0_K_eV": {"Cl": -2.66, "S": -2.01}, "in_equilibrium_with": ["solid CaS from the Materials Project", "solid CaCl₂ from the Materials Project", "solid Sc₃S₄ (structure by analogy)"]}}, "ground_state": {"method": "r²SCAN", "program": "our DFT code", "energy_above_hull_meV_per_atom": 0, "magnetic_order": "none"}, "notes_on_the_results": {"notes": ["Charges from +1 to −1 were calculated, in a supercell of 84 atoms whose images lie 11.2 Å apart. There, at one mean-value k-point, away from Γ, VASP relaxed twelve defect structures with PBEsol, and then, with r²SCAN, the best at each charge that the defect held. A relaxation stops, often at its first step in the second functional, once it is predicted to gain under 4 meV more in the first or 8 meV in the second, and that gain is counted. One that runs out of steps may have up to 50 meV left. The size correction (after Kumagai and Oba) uses a static permittivity of 17.9 to 20.0 by axis. Of three sites it is on the one that is lowest at a charge of +1, by 0.21 and 0.25 eV in PBEsol. Its other charges were started only there, and on another site its levels may differ. Of the four sites that S has, only three were calculated.", "Aligned by the mean electrostatic potential, HSE06's valence-band top lies 0.33 eV below r²SCAN's, and its conduction-band bottom 0.28 eV above r²SCAN's, whose gap is 1.66 eV with the supercell's settings. Unless it is said below, a deep level stays put while those edges move, so its depth changes by that edge's shift.", "The level (+1/0) is shallow: no deeper state of its electron was found by a search that began in PBEsol, and a hydrogen-like model with a calculated band mass of 0.66 free-electron masses binds it by roughly 0.025 eV.", "At a charge of +1, it has 3 Sc at 2.65 to 2.71 Å and 1 Ca at 3.20 Å, where S had 3 Sc at 2.53 to 2.55 Å and 1 Ca at 3.07 Å.", "At a charge of −1 the extra electrons spread widely from each of the search's usual starting structures that settled in PBEsol, whose conduction band lies too low. So four distorted starting structures were relaxed again at a k-point where that band lies 0.36 eV higher. None gave a settled structure with those electrons localised in the gap. A DX centre isn't ruled out.", "Cl₂ is taken as no richer than at 1000 K and 1 bar, and all else is at 0 K. With the Fermi level less than 1.42 eV above the valence-band top its energy is below zero, so it would form until it had pushed the Fermi level back."], "on_the_method": {"known_error": "Twenty donors' levels were 0.15 eV from measured ones on average, but the seven deeper than 0.1 eV were 0.4 off and the worst 1.4; formation energies were 0.5 eV off for Schottky and Frenkel pairs, nearly all in halides, and a like calculation of neutral oxygen vacancies was 0.8 eV off."}}, "run_times": {"this_property": ["Our DFT code, r²SCAN single point (28 atoms, 20 k-points): 19 s on 4 vCPUs (Intel Xeon 6975P-C).", "Our DFT code, HSE06 single point with band energies (28 atoms, 24 k-points, bands at 2 k-points): 3.5 min on 32 vCPUs (AMD EPYC).", "Our DFT code, r²SCAN single point with band energies (28 atoms, 48 k-points, bands at 4 k-points): 11 s on 16 vCPUs (AMD EPYC).", "Our DFT code, r²SCAN DFPT Γ-point phonons, permittivity and Born charges with their ground state (28 atoms, 24 k-points, further k-points of its own for the field's response): 3.0 min on 16 vCPUs (AMD EPYC).", "pydefect, finite-size charge corrections, 11 runs: 2 s each on 4 vCPUs (Intel Xeon), summing to 22 s.", "Its runs, timed or not, include those on the perfect crystal, and any on an element, but not those behind its hull of competing phases."]}}